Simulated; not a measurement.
{"formula": "Li4Ca2MgSi2N6", "space_group": "C2/m", "property": "infrared spectrum", "method": {"name": "r²SCAN, from the harmonic vibrations at Γ and the Born charges", "program": "dft", "known_error": "In our tests of r²SCAN on 200 measured infrared and Raman lines of 41 crystals, half of the frequencies were within 1.6% and nine in ten within 7%, soft ones worst, but no intensity was compared with a measurement."}, "notes": ["By symmetry, the optical modes are 11Ag + 10Bg, seen in Raman spectra alone; and 9Au + 12Bu, seen in infrared spectra alone.", "Only a few kinds of bond are examined in naming a mode's motion, so it may also stretch others.", "The lines are at their harmonic, transverse frequencies. Stability away from Γ wasn't calculated. Intensities are areas, averaged over directions and for a mole of the formula as it's written. A relative one has the largest as 100, and is null where symmetry forbids the line. Brackets give the direction of the field that is absorbed. Only the main shares of the kinetic energy are given.", "The remaining notes are on the crystal's structure and ground state.", "The gap in r²SCAN is typically 20 to 30% too narrow, by our tests."], "structure": {"cell": {"a": 5.876, "b": 9.774, "c": 5.597, "beta": 94.88}, "sites": [["Li", "8j", 0.1611, 0.1711, 0.6244], ["Ca", "4g", 0, 0.3221, 0], ["Mg", "2a", 0, 0, 0], ["Si", "4i", 0.3213, 0, 0.3674], ["N", "4i", 0.378, 0, 0.6873], ["N", "8j", 0.1776, 0.1442, 0.2521]], "relaxed_in": "r²SCAN", "starting_structure": "a calculated one from the Materials Project"}, "values": {"infrared_active_lines": 21, "strongest_line_cm-1": 812, "its_intensity_km_per_mol": 2233, "total_intensity_km_per_mol": 13245, "highest_polar_longitudinal_frequency_cm-1": 932, "lines": [{"frequency_cm-1": 62, "symmetry": "Bu (⊥ b)", "relative_intensity": 12, "raman_active": false, "kinetic_energy": "Mg 68%"}, {"frequency_cm-1": 180, "symmetry": "Bg", "relative_intensity": null, "raman_active": true, "kinetic_energy": "Ca 77%, Li 22%"}, {"frequency_cm-1": 225, "symmetry": "Bu (⊥ b)", "relative_intensity": 14, "raman_active": false, "kinetic_energy": "Ca 59%, Si 16%"}, {"frequency_cm-1": 230, "symmetry": "Au (∥ b)", "relative_intensity": 5, "raman_active": false, "kinetic_energy": "Ca 47%, Li 44%"}, {"frequency_cm-1": 236, "symmetry": "Ag", "relative_intensity": null, "raman_active": true, "kinetic_energy": "Ca 73%, Si 15%"}, {"frequency_cm-1": 242, "symmetry": "Bg", "relative_intensity": null, "raman_active": true, "kinetic_energy": "Ca 61%, Si 16%"}, {"frequency_cm-1": 270, "symmetry": "Bu (⊥ b)", "relative_intensity": 11, "raman_active": false, "kinetic_energy": "Li 40%, Ca 29%, Mg 18%"}, {"frequency_cm-1": 271, "symmetry": "Au (∥ b)", "relative_intensity": 20, "raman_active": false, "kinetic_energy": "Mg 34%, Li 21%, N 20%"}, {"frequency_cm-1": 303, "symmetry": "Bg", "relative_intensity": null, "raman_active": true, "kinetic_energy": "N 60%, Ca 20%, Si 17%", "motion": "turns Si₂N₆ groups"}, {"frequency_cm-1": 318, "symmetry": "Ag", "relative_intensity": null, "raman_active": true, "kinetic_energy": "N 50%, Si 26%, Ca 21%", "motion": "turns Si₂N₆ groups"}, {"frequency_cm-1": 321, "symmetry": "Bu (⊥ b)", "relative_intensity": 20, "raman_active": false, "kinetic_energy": "Li 48%, Ca 24%"}, {"frequency_cm-1": 339, "symmetry": "Bg", "relative_intensity": null, "raman_active": true, "kinetic_energy": "N 82%", "motion": "turns Si₂N₆ groups"}, {"frequency_cm-1": 357, "symmetry": "Au (∥ b)", "relative_intensity": 4, "raman_active": false, "kinetic_energy": "Mg 49%, N 22%, Li 18%"}, {"frequency_cm-1": 358, "symmetry": "Bg", "relative_intensity": null, "raman_active": true, "kinetic_energy": "Li 63%, Ca 22%"}, {"frequency_cm-1": 378, "symmetry": "Bu (⊥ b)", "relative_intensity": 28, "raman_active": false, "kinetic_energy": "Li 68%"}, {"frequency_cm-1": 386, "symmetry": "Au (∥ b)", "relative_intensity": 4, "raman_active": false, "kinetic_energy": "N 95%", "motion": "bends Si₂N₆ groups"}, {"frequency_cm-1": 407, "symmetry": "Bg", "relative_intensity": null, "raman_active": true, "kinetic_energy": "Li 60%, N 37%"}, {"frequency_cm-1": 419, "symmetry": "Bu (⊥ b)", "relative_intensity": 57, "raman_active": false, "kinetic_energy": "Mg 66%, N 21%", "motion": "stretches Mg–N"}, {"frequency_cm-1": 421, "symmetry": "Ag", "relative_intensity": null, "raman_active": true, "kinetic_energy": "N 39%, Li 36%, Si 23%", "motion": "bends Si₂N₆ groups"}, {"frequency_cm-1": 422, "symmetry": "Au (∥ b)", "relative_intensity": 15, "raman_active": false, "kinetic_energy": "N 74%, Li 19%", "motion": "bends Si₂N₆ groups"}, {"frequency_cm-1": 446, "symmetry": "Bg", "relative_intensity": null, "raman_active": true, "kinetic_energy": "N 63%, Li 29%", "motion": "bends Si₂N₆ groups"}, {"frequency_cm-1": 453, "symmetry": "Ag", "relative_intensity": null, "raman_active": true, "kinetic_energy": "Li 74%, N 21%"}, {"frequency_cm-1": 463, "symmetry": "Bu (⊥ b)", "relative_intensity": 22, "raman_active": false, "kinetic_energy": "N 81%", "motion": "bends Si₂N₆ groups"}, {"frequency_cm-1": 465, "symmetry": "Ag", "relative_intensity": null, "raman_active": true, "kinetic_energy": "Li 54%, N 34%"}, {"frequency_cm-1": 472, "symmetry": "Bg", "relative_intensity": null, "raman_active": true, "kinetic_energy": "N 48%, Li 37%"}, {"frequency_cm-1": 491, "symmetry": "Au (∥ b)", "relative_intensity": 35, "raman_active": false, "kinetic_energy": "Li 69%, N 28%"}, {"frequency_cm-1": 496, "symmetry": "Bu (⊥ b)", "relative_intensity": 42, "raman_active": false, "kinetic_energy": "N 65%, Li 20%", "motion": "bends Si₂N₆ groups"}, {"frequency_cm-1": 514, "symmetry": "Ag", "relative_intensity": null, "raman_active": true, "kinetic_energy": "Li 67%, N 17%, Si 16%"}, {"frequency_cm-1": 532, "symmetry": "Bg", "relative_intensity": null, "raman_active": true, "kinetic_energy": "Li 69%, N 24%"}, {"frequency_cm-1": 539, "symmetry": "Bu (⊥ b)", "relative_intensity": 13, "raman_active": false, "kinetic_energy": "Li 64%, N 29%"}, {"frequency_cm-1": 557, "symmetry": "Au (∥ b)", "relative_intensity": 8, "raman_active": false, "kinetic_energy": "Li 96%"}, {"frequency_cm-1": 566, "symmetry": "Ag", "relative_intensity": null, "raman_active": true, "kinetic_energy": "Li 51%, Si 32%, N 17%"}, {"frequency_cm-1": 596, "symmetry": "Au (∥ b)", "relative_intensity": 2, "raman_active": false, "kinetic_energy": "N 57%, Si 24%, Li 18%", "motion": "bends Si₂N₆ groups"}, {"frequency_cm-1": 601, "symmetry": "Ag", "relative_intensity": null, "raman_active": true, "kinetic_energy": "N 64%, Si 34%", "motion": "bends Si₂N₆ groups"}, {"frequency_cm-1": 636, "symmetry": "Ag", "relative_intensity": null, "raman_active": true, "kinetic_energy": "N 90%"}, {"frequency_cm-1": 685, "symmetry": "Bu (⊥ b)", "relative_intensity": 70, "raman_active": false, "kinetic_energy": "N 56%, Si 38%", "motion": "stretches Si–N"}, {"frequency_cm-1": 736, "symmetry": "Ag", "relative_intensity": null, "raman_active": true, "kinetic_energy": "N 91%", "motion": "stretches Si–N symmetrically"}, {"frequency_cm-1": 737, "symmetry": "Bu (⊥ b)", "relative_intensity": 53, "raman_active": false, "kinetic_energy": "N 55%, Si 41%", "motion": "stretches Si–N"}, {"frequency_cm-1": 784, "symmetry": "Bu (⊥ b)", "relative_intensity": 57, "raman_active": false, "kinetic_energy": "N 85%", "motion": "stretches Si–N symmetrically"}, {"frequency_cm-1": 788, "symmetry": "Bg", "relative_intensity": null, "raman_active": true, "kinetic_energy": "N 61%, Si 37%", "motion": "stretches Si–N antisymmetrically"}, {"frequency_cm-1": 812, "symmetry": "Au (∥ b)", "relative_intensity": 100, "raman_active": false, "kinetic_energy": "N 63%, Si 36%", "motion": "stretches Si–N antisymmetrically"}, {"frequency_cm-1": 839, "symmetry": "Ag", "relative_intensity": null, "raman_active": true, "kinetic_energy": "N 72%, Si 28%", "motion": "stretches Si–N symmetrically"}]}, "ground_state": {"method": "r²SCAN", "program": "dft", "energy_above_hull_meV_per_atom": 0, "magnetic_order": "none"}, "notes_on_the_results": {"notes": ["The Born charges, as means over directions and each element's atoms, are 0.92 for Li, 2.34 for Ca, 1.92 for Mg, 2.72 for Si and −2.62 for N. A line's dipole needn't follow from the mean Born charges, since their principal values run from 1.96 to 3.48 for Si and from −3.35 to −2.06 for N."]}, "run_times": {"this_property": ["r²SCAN DFPT Γ-point phonons, permittivity and Born charges with their ground state (15 atoms, 60 k-points, further k-points of its own for the field's response): 26 s on 16 vCPUs (AMD EPYC).", "r²SCAN DFPT Γ-point phonons with their ground state (15 atoms, 240 k-points): 39 s on 16 vCPUs (AMD EPYC).", "Together these used 17 vCPU-minutes."]}}